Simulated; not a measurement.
{"material": "amorphous SiO₂/largely crystalline HfO₂ with an oxide layer of Bi, at 3.6×10¹⁴ cations/cm²", "family": "thinner and thicker dipole layers between amorphous silica and largely crystalline hafnia", "design": {"dopant": "Bi", "codopant": null, "share": 50, "cations": 4}, "added_cations_1e14_per_cm2": {"Bi": 3.63}, "method": "Learned potentials made this structure. NEP89 quenched the two films, and PET-MAD relaxed them, and then, with every mass set to 25 u, melted the middle of the stack at 5000 K, held it at 3200 K for 4.5 ps, cooled it to 1400 K in 9 ps and then to 100 K, and relaxed it. r²SCAN at 500 eV (PAW, Γ point, dipole correction) then relaxed it for up to 12 steps, towards 0.12 eV/Å. Atoms tagged 0 stayed where the potentials put them, and those tagged 2 moved as one body. The undoped stacks' and crystalline oxides' values were calculated beforehand in the DFT code, with the same PAW files. A threshold shift is the vacuum step of a blank, which is the same stack with a layer of HfO₂, less this stack's. The blank's layer has as many cations as this one. What HSE06 adds to the blank is taken from a blank with eight. No cell was tested for whether bonds still join the silica to the hafnia.", "check_against_measurements": "At this dose the method failed its check. With La, Al and Y, mean shifts from the blank were 0.165 V off, where predicting no shift gives 0.166, though the three came out in the measured order. From the stack with no layer, which wasn't the check's zero, they were 0.05 V off. The measured values were interpolated or scaled from other doses, and the other elements and quantities are unchecked at this one. No measured shift was compared for Bi.", "limits": "There is no silicon channel, gate metal or fixed charge, and the layer was put at the interface by hand. The potentials have no explicit long-range electrostatics. PET-MAD's energies favour large dipoles more than r²SCAN's do, so it probably exaggerates differences between layers. The slab's free faces can set its gap. The melt's height is fixed by an assumed volume for each oxide, which the added thickness mostly repeats.", "note": "This is one small glass. Its step scatters from glass to glass by 0.6 to 1.2 V, depending on the layer, so only the mean of many is a prediction. A state's shares are as the DFT code divides it among the atoms, and another division would give other shares.", "zero_of_the_shifts": "The blank only adds HfO₂ to HfO₂, which should shift nothing, yet its vacuum step lies 0.21 ± 0.05 V from that of the stack with no layer, for an unknown cause. So the zero of these shifts is unsure by about that much, and those from the blank were mostly more negative than the measured ones.", "threshold_shift_of_all_cells_V": {"mean": -0.483, "standard_error": 0.069, "cells": 128, "mean_from_the_stack_with_no_layer": -0.269}, "r2SCAN": {"vacuum_step_hafnia_less_silica_eV": -0.511, "slab_gap_eV": 3.927, "highest_filled_state_shares": {"Si": 0.0, "O": 0.95, "Hf": 0.02, "Bi": 0.03}, "lowest_empty_state_shares": {"Si": 0.01, "O": 0.48, "Hf": 0.15, "Bi": 0.37}, "threshold_shift_V": 0.012, "largest_force_left_eV_per_angstrom": 0.04, "dopants": {"Bi": {"effective_coordination_number": 4.14, "oxygen_bond_angstrom": 2.239, "share_of_its_oxygens_on_Si": 0.24, "share_of_its_oxygens_on_Hf": 0.88}}, "Si_O_Si_bridges": 42, "oxygens_on_one_Si": 12, "O_O_bonds": 0}, "structure_from_the_learned_potentials": {"cell_angstrom": [10.5, 10.5, 29.0], "elements": "Si O O Si Si Si Si O O Si Si O Si O O O O O O Si O O Si O O O O Si O Si O Si O O O O O O Si O O O Si O Si O Si Si O Si O Si Si O O Si O O O O O O O Si O Si O O O O O O O O O O Hf O O O O O O Hf Hf O Hf Hf Hf Hf O Hf O O Hf Hf Hf O O O O O O Hf Hf O O O O O O O Hf O O Hf O O O O O Hf O Hf O O O O O O O Hf O Hf O Hf Hf O O O Hf O Hf Hf O Bi Bi O Bi O O Bi O O", "tags": "1110011111001010100011011001101010001010101110000111001010011011011101011112112112111111121112112111212211211121221112212111221212211211211122111111111111", "positions_angstrom": [[10.367, 9.94, 13.919], [4.551, 6.492, 12.779], [3.118, 7.949, 10.81], [3.596, 3.694, 6.647], [5.059, 10.08, 8.467], [7.628, 3.932, 12.246], [4.75, 4.919, 12.337], [10.2, 10.144, 12.323], [9.22, 0.331, 14.629], [1.714, 7.442, 11.41], [6.963, 6.134, 8.234], [6.933, 4.547, 8.525], [9.858, 9.388, 10.932], [4.485, 0.013, 5.257], [6.12, 6.319, 14.918], [4.47, 0.942, 7.771], [2.395, 2.102, 13.028], [0.477, 1.61, 7.914], [4.698, 9.013, 7.319], [1.615, 8.083, 7.106], [4.472, 4.062, 13.682], [10.148, 5.686, 9.394], [4.222, 6.594, 6.6], [0.229, 3.846, 11.469], [8.081, 3.457, 10.774], [10.227, 4.294, 7.256], [6.672, 10.283, 8.634], [4.063, 9.207, 11.05], [6.34, 4.829, 12.032], [5.058, 1.201, 6.254], [10.311, 2.785, 13.977], [3.952, 9.093, 5.855], [10.01, 10.465, 9.74], [4.401, 7.62, 5.319], [2.312, 8.982, 5.897], [0.42, 6.954, 7.034], [1.661, 5.889, 10.969], [8.428, 6.353, 7.532], [4.231, 3.284, 9.784], [5.656, 6.439, 7.342], [0.426, 8.185, 10.746], [4.059, 3.789, 8.195], [3.478, 1.442, 12.018], [3.358, 2.091, 10.512], [7.2, 3.238, 9.428], [4.502, 2.638, 5.803], [7.608, 0.792, 7.735], [0.862, 3.185, 7.731], [8.03, 2.126, 8.606], [6.993, 7.935, 11.03], [10.06, 8.394, 14.315], [0.727, 4.796, 10.249], [9.959, 5.845, 7.773], [2.048, 3.235, 6.631], [8.335, 8.823, 10.899], [10.395, 0.1, 8.168], [6.88, 6.981, 9.685], [1.39, 3.783, 9.158], [3.802, 5.15, 5.999], [4.073, 9.996, 9.674], [4.932, 1.599, 12.697], [8.996, 0.065, 7.306], [0.778, 5.22, 13.707], [5.789, 7.198, 13.597], [0.916, 9.347, 7.907], [10.353, 4.129, 13.013], [5.746, 2.692, 9.85], [5.624, 8.812, 11.218], [6.688, 1.162, 6.419], [4.094, 4.515, 10.891], [2.917, 7.122, 7.515], [7.064, 7.3, 12.554], [3.424, 10.262, 19.564], [0.905, 8.38, 19.15], [6.587, 1.873, 19.021], [6.774, 0.226, 23.743], [8.429, 2.129, 14.953], [8.957, 10.129, 19.187], [8.704, 6.002, 22.103], [2.939, 9.86, 17.153], [1.596, 3.484, 18.98], [9.968, 3.962, 21.362], [3.677, 1.795, 15.615], [7.734, 2.982, 17.826], [0.871, 6.943, 14.628], [1.826, 4.024, 16.019], [2.789, 1.136, 18.145], [6.039, 6.527, 18.819], [0.277, 2.385, 20.457], [5.301, 5.802, 22.613], [9.153, 7.526, 19.983], [5.544, 2.317, 20.825], [3.611, 7.63, 20.268], [3.614, 9.394, 22.571], [6.962, 10.235, 18.989], [10.366, 5.896, 20.822], [7.64, 7.58, 21.397], [3.925, 2.317, 19.508], [2.573, 7.482, 15.575], [10.156, 9.202, 16.914], [6.686, 4.804, 23.587], [1.282, 0.054, 14.514], [0.406, 7.503, 21.867], [5.534, 9.845, 22.553], [2.882, 8.213, 18.541], [6.597, 8.366, 19.735], [7.448, 2.669, 21.653], [6.291, 6.046, 20.799], [7.054, 4.899, 17.974], [1.086, 0.771, 19.269], [2.026, 2.465, 21.488], [10.349, 6.226, 16.367], [2.778, 0.537, 21.316], [6.099, 7.873, 22.723], [6.634, 0.854, 14.85], [9.848, 7.492, 17.946], [4.444, 5.072, 18.9], [6.419, 0.258, 20.936], [4.66, 4.089, 21.59], [9.287, 3.581, 16.355], [3.547, 6.534, 23.115], [3.102, 4.277, 20.156], [4.645, 7.397, 17.642], [10.104, 0.479, 17.669], [8.582, 9.26, 22.014], [9.926, 0.794, 21.458], [3.332, 10.274, 12.05], [8.938, 2.389, 23.692], [1.76, 7.722, 12.988], [1.874, 5.628, 21.081], [4.494, 1.28, 22.139], [0.404, 4.266, 17.447], [1.131, 1.572, 16.817], [8.216, 0.918, 22.574], [6.788, 3.194, 15.92], [10.242, 9.261, 20.769], [8.34, 4.045, 22.788], [9.587, 2.698, 18.74], [2.157, 6.298, 17.969], [8.356, 1.162, 16.934], [2.497, 7.661, 21.871], [1.492, 9.592, 21.619], [5.31, 2.378, 14.46], [1.781, 2.243, 14.911], [7.333, 2.77, 13.339], [3.636, 5.63, 16.685], [7.854, 5.627, 15.941], [8.835, 4.758, 12.974], [7.158, 9.467, 15.513], [6.114, 9.896, 17.277], [5.422, 8.672, 14.224], [3.261, 9.467, 15.002], [7.837, 7.269, 17.48], [10.154, 5.552, 18.83]]}, "structure_after_r2SCAN": {"cell_angstrom": [10.5, 10.5, 29.0], "elements": "Si O O Si Si Si Si O O Si Si O Si O O O O O O Si O O Si O O O O Si O Si O Si O O O O O O Si O O O Si O Si O Si Si O Si O Si Si O O Si O O O O O O O Si O Si O O O O O O O O O O Hf O O O O O O Hf Hf O Hf Hf Hf Hf O Hf O O Hf Hf Hf O O O O O O Hf Hf O O O O O O O Hf O O Hf O O O O O Hf O Hf O O O O O O O Hf O Hf O Hf Hf O O O Hf O Hf Hf O Bi Bi O Bi O O Bi O O", "tags": "1110011111001010100011011001101010001010101110000111001010011011011101011112112112111111121112112111212211211121221112212111221212211211211122111111111111", "positions_angstrom": [[10.322, 9.767, 13.826], [4.48, 6.297, 12.724], [3.193, 7.824, 10.833], [3.596, 3.694, 6.647], [5.059, 10.08, 8.467], [7.596, 3.828, 12.213], [4.683, 4.716, 12.339], [9.953, 10.22, 12.32], [9.428, 0.139, 14.875], [1.778, 7.401, 11.477], [6.963, 6.134, 8.234], [6.933, 4.547, 8.525], [9.851, 9.379, 10.931], [4.485, 0.013, 5.257], [6.099, 6.176, 14.804], [4.47, 0.942, 7.771], [2.336, 1.968, 12.833], [0.477, 1.61, 7.914], [4.698, 9.013, 7.319], [1.615, 8.083, 7.106], [4.431, 3.853, 13.687], [10.156, 5.71, 9.392], [4.222, 6.594, 6.6], [0.175, 3.801, 11.4], [8.077, 3.463, 10.729], [10.227, 4.294, 7.256], [6.672, 10.283, 8.634], [4.101, 9.118, 11.014], [6.276, 4.681, 12.042], [5.058, 1.201, 6.254], [10.259, 2.595, 13.817], [3.952, 9.093, 5.855], [10.014, 10.445, 9.737], [4.401, 7.62, 5.319], [2.312, 8.982, 5.897], [0.42, 6.954, 7.034], [1.633, 5.868, 11.0], [8.428, 6.353, 7.532], [4.204, 3.182, 9.736], [5.656, 6.439, 7.342], [0.528, 8.266, 10.888], [4.059, 3.789, 8.195], [3.44, 1.316, 11.858], [3.324, 1.934, 10.34], [7.18, 3.23, 9.405], [4.502, 2.638, 5.803], [7.608, 0.792, 7.735], [0.862, 3.185, 7.731], [8.03, 2.126, 8.606], [7.012, 7.88, 10.986], [9.95, 8.205, 13.996], [0.714, 4.792, 10.241], [9.959, 5.845, 7.773], [2.048, 3.235, 6.631], [8.385, 8.701, 10.835], [10.395, 0.1, 8.168], [6.853, 6.952, 9.656], [1.39, 3.783, 9.158], [3.802, 5.15, 5.999], [4.053, 9.904, 9.642], [4.915, 1.514, 12.473], [8.996, 0.065, 7.306], [0.752, 5.083, 13.645], [5.754, 6.996, 13.466], [0.916, 9.347, 7.907], [10.31, 3.996, 12.956], [5.738, 2.647, 9.812], [5.677, 8.8, 11.18], [6.688, 1.162, 6.419], [4.006, 4.33, 10.909], [2.917, 7.122, 7.515], [7.039, 7.147, 12.45], [3.231, 9.812, 19.327], [0.77, 7.912, 18.936], [6.464, 1.476, 18.839], [6.644, -0.214, 23.506], [8.362, 1.853, 14.797], [8.864, 9.59, 18.825], [8.574, 5.562, 21.866], [2.756, 9.511, 16.93], [1.494, 3.001, 18.756], [9.838, 3.522, 21.125], [3.615, 1.458, 15.382], [7.622, 2.604, 17.689], [0.691, 6.777, 14.605], [1.743, 3.666, 15.833], [2.607, 0.739, 17.948], [5.878, 6.143, 18.604], [0.142, 1.935, 20.221], [5.171, 5.362, 22.376], [9.018, 7.089, 19.782], [5.406, 1.887, 20.611], [3.432, 7.193, 19.989], [3.484, 8.954, 22.334], [6.863, 9.847, 18.74], [10.235, 5.457, 20.604], [7.51, 7.14, 21.16], [3.787, 1.859, 19.31], [2.356, 7.202, 15.643], [10.184, 8.702, 16.626], [6.556, 4.364, 23.35], [1.312, -0.216, 14.263], [0.276, 7.063, 21.63], [5.404, 9.405, 22.316], [2.703, 7.793, 18.245], [6.474, 7.965, 19.495], [7.318, 2.229, 21.416], [6.147, 5.62, 20.556], [6.933, 4.53, 17.798], [0.868, 0.318, 18.976], [1.896, 2.025, 21.251], [10.13, 5.889, 16.157], [2.648, 0.097, 21.079], [5.969, 7.433, 22.486], [6.67, 0.546, 14.531], [9.668, 7.122, 17.782], [4.303, 4.619, 18.639], [6.289, -0.182, 20.699], [4.53, 3.649, 21.353], [9.178, 3.2, 16.198], [3.417, 6.094, 22.878], [2.971, 3.848, 19.933], [4.472, 6.982, 17.432], [9.974, 0.03, 17.261], [8.452, 8.82, 21.777], [9.796, 0.354, 21.221], [3.317, 10.153, 11.996], [8.808, 1.949, 23.456], [1.876, 7.605, 13.079], [1.744, 5.188, 20.844], [4.364, 0.84, 21.902], [0.329, 3.88, 17.29], [1.014, 1.232, 16.59], [8.086, 0.478, 22.337], [6.682, 2.817, 15.774], [10.12, 8.835, 20.536], [8.21, 3.605, 22.551], [9.461, 2.354, 18.551], [1.976, 5.718, 17.766], [8.126, 0.757, 16.838], [2.367, 7.221, 21.634], [1.362, 9.152, 21.382], [5.255, 2.087, 14.321], [1.713, 1.938, 14.714], [7.324, 2.593, 13.215], [3.506, 5.171, 16.478], [7.75, 5.27, 15.785], [8.791, 4.643, 12.975], [7.012, 9.16, 15.348], [5.902, 9.547, 17.067], [5.359, 8.481, 14.037], [3.139, 9.075, 14.785], [7.67, 6.917, 17.278], [9.995, 5.156, 18.603]]}, "run_times": ["melt and quench of 2 cells with the learned potential PET-MAD, 64 runs (154 atoms): 1,754 to 5,091 s each on 4 vCPUs (AMD EPYC, Intel Xeon).", "r²SCAN relaxation, 128 runs (154 atoms): 95 to 1,143 s each on 16 vCPUs (AMD EPYC, Intel Xeon).", "HSE06 single point, 4 runs (154 atoms): 344 to 1,081 s each on 16 vCPUs (AMD EPYC, Intel Xeon)."]}